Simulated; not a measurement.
{"formula": "ThIr5", "space_group": "P6/mmm", "property": "shifts of the vibrations at Γ with pressure", "method": {"name": "harmonic modes at Γ, from force constants by perturbation theory in r²SCAN, in cells with 2% less and more volume, with the shape and atoms relaxed", "program": "The DFT code, with our own scripts for the modes and their slopes", "known_error": "In our only test on a metal, Sb, the slope was nearly twice the measured one, while in 14 insulators without moments, half of 62 measured slopes, all under 10 cm⁻¹ per GPa, were met within 0.4."}, "notes": ["A Grüneisen parameter is −d ln ν/d ln V, and a slope is that times the frequency over the bulk modulus, both at zero pressure and 0 K.", "Under 50 cm⁻¹ neither a Grüneisen parameter nor a slope counts as a value, since a small error in the forces can change them much.", "In our tests, two codes' Grüneisen parameters differed by up to 0.15 for lines above 170 cm⁻¹, and mostly by up to 0.4 for those from 90 to 150, and none under 90 was compared. For a line near 90 cm⁻¹ that pressure softens fast, they were −5.9 and −4.4.", "In our tests on 20 non-magnetic metals in r²SCAN, 1.5 times the k-points along each axis changed the highest line's Grüneisen parameter by 3% or less in 18, and by 10 and 14% in the other two.", "The k-points can move a metal's low modes far: in our tests a denser mesh raised one by half in one metal, and made a large imaginary one real in another.", "The vibrations are calculated without spin–orbit coupling, which can shift them with such heavy atoms."], "caution": "Some of these results are doubtful; see the notes after them.", "structure": {"cell": {"a": 5.298, "c": 4.349}, "sites": [["Th", "1a", 0, 0, 0], ["Ir", "2c", "1/3", "2/3", 0], ["Ir", "3g", 0.5, 0, 0.5]], "relaxed_in": "r²SCAN", "starting_structure": "a measured one from the Crystallography Open Database"}, "values": {"highest_mode_slope_cm-1_per_GPa": 2.5, "highest_mode_gruneisen_parameter": 3.17, "least_gruneisen_parameter_of_modes_from_50_cm-1": 2.3, "modes": [{"frequency_cm-1": 13, "symmetry": "B1u", "allowed_in": "neither Raman nor infrared", "gruneisen_parameter": null, "slope_cm-1_per_GPa": null, "kinetic_energy_and_motion": "Ir 100%"}, {"frequency_cm-1": 36, "symmetry": "A2u", "allowed_in": "infrared", "gruneisen_parameter": null, "slope_cm-1_per_GPa": null, "kinetic_energy_and_motion": "Th 79%, Ir 21%"}, {"frequency_cm-1": 65, "symmetry": "E1u", "allowed_in": "infrared", "gruneisen_parameter": 5.5, "slope_cm-1_per_GPa": 1.4, "kinetic_energy_and_motion": "Th 52%, Ir 48%"}, {"frequency_cm-1": 84, "symmetry": "E2g", "allowed_in": "Raman", "gruneisen_parameter": 2.9, "slope_cm-1_per_GPa": 0.9, "kinetic_energy_and_motion": "Ir 100%"}, {"frequency_cm-1": 85, "symmetry": "E1u", "allowed_in": "infrared", "gruneisen_parameter": 4.6, "slope_cm-1_per_GPa": 1.5, "kinetic_energy_and_motion": "Ir 92%"}, {"frequency_cm-1": 116, "symmetry": "E2u", "allowed_in": "neither Raman nor infrared", "gruneisen_parameter": 2.7, "slope_cm-1_per_GPa": 1.2, "kinetic_energy_and_motion": "Ir 100%"}, {"frequency_cm-1": 120, "symmetry": "E1u", "allowed_in": "infrared", "gruneisen_parameter": 4.3, "slope_cm-1_per_GPa": 2.0, "kinetic_energy_and_motion": "Ir 80%, Th 20%"}, {"frequency_cm-1": 173, "symmetry": "B1g", "allowed_in": "neither Raman nor infrared", "gruneisen_parameter": 2.3, "slope_cm-1_per_GPa": 1.5, "kinetic_energy_and_motion": "Ir 100%"}, {"frequency_cm-1": 193, "symmetry": "A2u", "allowed_in": "infrared", "gruneisen_parameter": 2.74, "slope_cm-1_per_GPa": 2.0, "kinetic_energy_and_motion": "Ir 99%"}, {"frequency_cm-1": 208, "symmetry": "B2u", "allowed_in": "neither Raman nor infrared", "gruneisen_parameter": 3.17, "slope_cm-1_per_GPa": 2.5, "kinetic_energy_and_motion": "Ir 100%"}], "bulk_modulus_GPa": 263, "percent_change_of_axes_for_1_percent_of_volume": {"a": 0.36, "c": 0.27}}, "ground_state": {"method": "r²SCAN", "program": "dft", "energy_above_hull_meV_per_atom": 30, "magnetic_order": "none"}, "notes_on_the_results": {"notes": ["The line at 13 cm⁻¹ would turn imaginary within the range of volume, so its slope holds only close to the relaxed crystal.", "If it's really a metal, free electrons largely hide the infrared lines.", "The lowest frequency is too near zero to tell whether the crystal would distort, since for such a vibration a real one under 20 cm⁻¹ can't be told from an imaginary one.", "Its harmonic spectrum, by frozen waves, has a mode of 70i cm⁻¹ at A, so the crystal may distort at 0 K, and all of this is for the undistorted structure."]}, "run_times": {"this_property": ["r²SCAN relaxation in a fixed cell, 5 runs (6 atoms, 1,200 k-points, 1 step): 6 to 22 s each on 16 vCPUs (Intel Xeon), summing to 54 s.", "r²SCAN DFPT Γ-point phonons with their ground state, 3 runs (6 atoms, 1,200 k-points): 7.5 to 9.4 min each on 16 vCPUs (Intel Xeon), summing to 25 min.", "Together these used 7.0 vCPU-hours."]}}